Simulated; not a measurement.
{"formula": "MgIr2B2", "space_group": "I4/mmm", "property": "Mössbauer parameters", "of": {"nucleus": "193Ir"}, "method": {"name": "r²SCAN", "program": "dft", "known_error": "These runs use's own PAW data, which differ from the ground state's."}, "notes": ["Spin–orbit coupling is left out, which can move the gradients at and beside Ir. In our tests it moved some heavy elements' by next to nothing, and Bi's in Bi₂Se₃ by over half."], "structure": {"cell": {"a": 3.825, "c": 8.144}, "sites": [["Mg", "2a", 0, 0, 0], ["Ir", "4d", 0, 0.5, 0.25], ["B", "4e", 0, 0, 0.3848]], "relaxed_in": "r²SCAN", "starting_structure": "a calculated one from the Open Quantum Materials Database"}, "values": {"sites": {"Ir": {"isomer_shift_mm_per_s": 0.43, "quadrupole_splitting_mm_per_s": 5.37, "Vzz_1e21_V_per_m2": 34.8, "asymmetry": 0, "Vzz_axis": "along c"}}}, "ground_state": {"method": "r²SCAN", "program": "dft", "energy_above_hull_meV_per_atom": 12, "magnetic_order": "none"}, "notes_on_the_results": {"notes": ["The parameters are for atoms at rest. Velocities are for the γ ray of 73 keV. The splitting has the sign of eQVzz, for the ground level's tabulated quadrupole moment Q of +751 mb (Stone, IAEA, INDC(NDS)-0833, 2021).", "By Löwdin's projections in the DFT code, Ir's d orbitals hold 8.05 electrons, and dxy + dx²−y² − (dxz + dyz)/2 − dz² is −0.32, with z along the axis of Vzz. These counts move charge from anions to cations, so they compare only between sites with like neighbours, and to about 0.03 electron. A positive imbalance makes Vzz more positive, but uneven p orbitals, which aren't counted, often outweigh it.", "The isomer shift is against Ir metal, from the density at the nucleus by a straight line that is fitted to the measured shifts of 7 sites. So few sites make the known error itself unsure, and five of them are complex ions, which we calculated in salts of our own choice.", "The remaining notes are on the crystal's structure and ground state.", "The crystal lies 12 meV per atom above another structure of this formula, one built by analogy with a form of CaIr₂B₂, in space group Fddd."]}, "run_times": {"this_property": ["r²SCAN single point with electric field gradients (5 atoms, 6,615 k-points): 48 s on 4 vCPUs (Intel Xeon).", "r²SCAN single point with electric field gradients on a coarser k-mesh as a check (5 atoms, 3,200 k-points): 16 s on 4 vCPUs (Intel Xeon).", "r²SCAN single point (5 atoms, 1,600 k-points): 9 s on 4 vCPUs (AMD EPYC).", "Together these used 4.9 vCPU-minutes."]}}